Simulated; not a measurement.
{"formula": "Sr6Au3P", "space_group": "P2_1/c", "property": "electric field gradients and quadrupole couplings", "method": {"name": "r²SCAN", "program": "dft", "known_error": "These runs use's own PAW data, which differ from the ground state's."}, "notes": ["The gradients are for atoms at rest. Vzz is the tensor's principal value of largest size. A coupling is the size of eQVzz/h, for the isotope's tabulated quadrupole moment Q (Stone, IAEA, INDC(NDS)-0833, 2021). A site's number counts its element's sites in the structure's order.", "Spin–orbit coupling is left out, which can move the gradients at and beside Au. In our tests it moved some heavy elements' by next to nothing, and Bi's in Bi₂Se₃ by over half."], "caution": "Some of these results are doubtful; see the notes after them.", "values": {"sites": {"Sr1": {"Vzz_1e21_V_per_m2": -8.22, "asymmetry": 0.19, "isotope": "87Sr", "quadrupole_coupling_size_MHz": 60.6, "highest_NQR_line_MHz": 10.1}, "Sr2": {"Vzz_1e21_V_per_m2": -8.12, "asymmetry": 0.32, "isotope": "87Sr", "quadrupole_coupling_size_MHz": 59.8, "highest_NQR_line_MHz": 9.89}, "Sr3": {"Vzz_1e21_V_per_m2": -7.29, "asymmetry": 0.6, "isotope": "87Sr", "quadrupole_coupling_size_MHz": 53.7, "highest_NQR_line_MHz": 8.69}, "Au1": {"Vzz_1e21_V_per_m2": -8.11, "asymmetry": 0.86, "Vzz_axis": "at 70° to its shortest bond (to Sr)", "isotope": "197Au", "quadrupole_coupling_size_MHz": 107, "highest_NQR_line_MHz": 59.9}, "Au2": {"Vzz_1e21_V_per_m2": 14.2, "asymmetry": 0.71, "Vzz_axis": "at 16° to its shortest bond (to Sr)", "isotope": "197Au", "quadrupole_coupling_size_MHz": 188, "highest_NQR_line_MHz": 102}, "P": {"Vzz_1e21_V_per_m2": -0.73, "asymmetry": 0.7}}}, "structure": {"cell": {"a": 7.603, "b": 8.293, "c": 13.391, "beta": 122.93}, "sites": [["Sr", "4e", 0.112, 0.1763, 0.4328], ["Sr", "4e", 0.2573, 0.6885, 0.4242], ["Sr", "4e", 0.4085, 0.0511, 0.2553], ["Au", "2a", 0, 0, 0], ["Au", "4e", 0.1879, 0.1065, 0.7357], ["P", "2d", 0.5, 0, 0.5]], "relaxed_in": "r²SCAN", "starting_structure": "a calculated one from the Alexandria database"}, "ground_state": {"method": "r²SCAN", "program": "dft", "energy_above_hull_meV_per_atom": 76, "magnetic_order": "none"}, "notes_on_the_results": {"notes": ["By Löwdin's projections in the DFT code, Au1's d orbitals hold 9.69 electrons, and dxy + dx²−y² − (dxz + dyz)/2 − dz² is 0.00, with z along the axis of Vzz; Au2's d orbitals hold 9.73 electrons, and dxy + dx²−y² − (dxz + dyz)/2 − dz² is 0.00, with z along the axis of Vzz. These counts move charge from anions to cations, so they compare only between sites with like neighbours, and to about 0.03 electron. A positive imbalance makes Vzz more positive, but uneven p orbitals, which aren't counted, often outweigh it.", "The gradient at Au1 and Au2 is less sure than the known error says. Those of linear gold(I) were 11 to 38% too small, and those of square-planar gold(III) up to 1.9 mm/s off, most of all where the measured one is near zero.", "At Sr1, Sr2, Sr3 and P, a coarser mesh of k-points may change the gradient by up to a quarter, or by 0.04 × 10²¹ V/m² where it is small.", "Where the asymmetry is near 1, Vzz's sign and axis say little."]}, "run_times": {"this_property": ["r²SCAN single point with electric field gradients (20 atoms, 294 k-points): 67 s on 16 vCPUs (Intel Xeon).", "r²SCAN single point with electric field gradients on a coarser k-mesh as a check (20 atoms, 126 k-points): 78 s on 4 vCPUs (Intel Xeon).", "r²SCAN single point (20 atoms, 126 k-points): 70 s on 16 vCPUs (Intel Xeon).", "Together these used 42 vCPU-minutes."]}}